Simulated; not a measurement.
{"formula": "Rb4As2Se5", "space_group": "Cm", "property": "band gap", "method": {"name": "HSE06, without phonons or spin–orbit coupling, but for the values that name the coupling", "program": "dft", "known_error": "In our tests on 150 semiconductors to which it gave 1 to 4 eV, HSE06 missed the measured gap by 0.3 eV on average, and was up to about 1 eV too narrow in ionic ones."}, "notes": ["HSE06's band edges were sought on its k-mesh, at points where the ground state's bands lie at or near their edges, and where its own levels pointed to a narrower gap. So a place that symmetry doesn't fix is usually taken from those bands, and is only rough.", "In our tests on 16 gaps under 4 eV, HSE06 with the coupling was 0.2 eV narrower than measured on average, and it can be 1 eV narrower in an ionic crystal.", "Coordinates of k are in the reciprocal axes of the conventional cell."], "structure": {"cell": {"a": 11.124, "b": 7.94, "c": 9.468, "beta": 106.3}, "sites": [["Rb", "2a", 0, 0, 0], ["Rb", "2a", 0.1314, 0, 0.5921], ["Rb", "2a", 0.3533, 0, 0.341], ["Rb", "2a", 0.6767, 0, 0.6265], ["As", "2a", 0.4524, 0, 0.8667], ["As", "2a", 0.7096, 0, 0.2527], ["Se", "2a", 0.6803, 0, 0.9861], ["Se", "4b", 0.0933, 0.2647, 0.2924], ["Se", "4b", 0.4284, 0.2285, 0.7001]], "relaxed_in": "r²SCAN+rVV10", "starting_structure": "a calculated one from the Alexandria database"}, "values": {"band_gap_eV": 2.52, "gap_type": "indirect", "valence_top_at": "near k = (1, 0.09, −0.5)", "conduction_bottom_at": "near k = (0.82, 0, 0.2)", "least_direct_gap_eV": 2.59, "least_direct_gap_at": "zone-boundary point k = (1, 0, −0.5)", "band_gap_with_spin_orbit_eV": 2.45}, "ground_state": {"method": "r²SCAN+rVV10", "program": "dft", "energy_above_hull_meV_per_atom": 32, "band_gap_eV": 1.95, "magnetic_order": "none"}, "notes_on_the_results": {"notes": ["At their nearest, the two edges' k-points lie 0.27 Å⁻¹ apart.", "The gap with spin–orbit coupling is HSE06's, less the 0.07 eV that the coupling takes from the gap in r²SCAN on this structure.", "The remaining notes are on the crystal's structure and ground state.", "The crystal lies 32 meV per atom above another structure of this formula, one built by analogy with a form of K₄As₂Se₅, in space group P2_1/c."]}, "run_times": {"this_property": ["HSE06 single point with band energies (11 atoms, 30 k-points, bands at 7 k-points): 65 s on 16 vCPUs (Intel Xeon Platinum 8488C).", "r²SCAN single point, 2 runs (11 atoms): 15 s (30 k-points) and 28 s (96 k-points) on 4 vCPUs (Intel Xeon).", "r²SCAN single point with band energies, 2 runs (11 atoms, 30 k-points): 12 s (bands at 46 k-points) and 21 s (bands at 62 k-points) on 16 vCPUs.", "r²SCAN single point with band energies (11 atoms, 30 k-points, bands at 15 k-points): 46 s on 4 vCPUs (Intel Xeon).", "r²SCAN+SOC single point with band energies (11 atoms, 30 k-points, with a search for the band edges over many further k-points): 50 s on 16 vCPUs (AMD EPYC).", "Together these used 45 vCPU-minutes.", "Of these, the runs added for a study of the band edges with spin–orbit coupling (methods run: r²SCAN, r²SCAN+SOC) used 28 vCPU-minutes.", "A calculation may also rest on runs that weren't added for it."]}}